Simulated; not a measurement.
{"formula": "LiMnF5", "space_group": "Pmmn", "property": "magnetic ground state among collinear orders", "method": {"name": "r²SCAN+U (U = 1.7 eV on Mn)", "program": "dft", "known_error": "On oxides and halides with a U in our tests, it told rightly whether a magnet has a net moment or is an antiferromagnet in 158 of 184, missed measured ordered moments by 0.3 μB on average, and gave an order to 10 of 11 that really have none. Its competing phases and elements may have used any of our builds. Put on one zero, their energies agreed within 0.13 meV per atom in nine of ten, but about one magnetic run in fifty ended in another state."}, "notes": ["The moments are spins alone, and a site's is that within a sphere whose radius is about 0.4 of its atom's shortest bond.", "A label such as F2 counts that element's sites, in the structure's order.", "In our tests on five chlorides and bromides, the gap in r²SCAN with a U was up to 1.5 eV too narrow. We have tested no fluoride, whose gap may be several eV too narrow."], "caution": "Some of these results are doubtful; see the notes after them.", "values": {"magnetic_order": "antiferromagnetic", "kind_of_order_is_decided_in_this_method": true, "net_moment_μB_per_formula_unit": 0.0, "site_moments_μB": {"Mn": [2.43, -2.43], "F2": [0.04, -0.04], "F3": [0.03, -0.03]}, "list_of_orders": [{"order": "spins opposed in all of the Mn–Mn pairs at 3.72 Å, half at 5.15 Å, all at 6.55 Å and all at 7.02 Å", "energy_meV_per_magnetic_atom": -9.5}, {"order": "spins opposed in all of the Mn–Mn pairs at 3.72 Å, half at 5.15 Å, none at 6.55 Å and none at 7.02 Å", "energy_meV_per_magnetic_atom": -9.5}, {"order": "the ground state's order (spins opposed in all of the Mn–Mn pairs at 3.72 Å, half at 5.15 Å, all at 6.55 Å and none at 7.02 Å)", "energy_meV_per_magnetic_atom": -9.4}, {"order": "spins opposed in all of the Mn–Mn pairs at 3.72 Å, half at 5.15 Å, none at 6.55 Å and all at 7.02 Å", "energy_meV_per_magnetic_atom": -9.4}, {"order": "parallel spins", "energy_meV_per_magnetic_atom": 0}]}, "structure": {"origin_choice": 2, "cell": {"a": 6.554, "b": 7.02, "c": 3.719}, "sites": [["Li", "2a", 0.25, 0.25, 0.0596], ["Mn", "2b", 0.25, 0.75, 0.2494], ["F", "2b", 0.25, 0.75, 0.7513], ["F", "4e", 0.25, 0.0037, 0.2523], ["F", "4f", 0.0225, 0.25, 0.7482]], "relaxed_in": "r²SCAN+U (U = 1.7 eV on Mn)", "starting_structure": "a calculated one from the Materials Project"}, "ground_state": {"method": "r²SCAN+U", "program": "dft", "energy_above_hull_meV_per_atom": 36}, "notes_on_the_results": {"notes": ["By their coarse meshes of k-points, the list's energies can be several meV off.", "Another structure of this formula, one from the Materials Project in space group P-1, lies 14 meV per atom below the crystal.", "Spins are opposed in all of the Mn–Mn pairs at 3.72 Å and in half at 5.15 Å. The spins form alternating (101) layers, 3.2 Å apart. The pairs that F bridges at over 140° are Mn–F–Mn at 3.72 Å (180°), all opposed.", "This is the lowest state found from 12 collinear starts. The list's distances and energies, per Mn, are from rougher runs with fewer k-points, on the structure relaxed from parallel spins. With the two compared states relaxed and with the full k-points, this state lies 9.5 meV per Mn below parallel spins. The list leaves out further states, from −5.2 up."]}}